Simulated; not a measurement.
{"formula": "Pd6B", "space_group": "C2/c", "property": "orbital make-up of the electronic states", "method": {"name": "r²SCAN, with Löwdin's projections of the states", "program": "our DFT code", "known_error": "In our tests on 61 crystals, our DFT code and VASP agreed within 0.05 eV on a centre and 1 point on a share nine times in ten, but another choice of orbitals often changes a share by 10 to 60% of itself, and typically moves a centre by 0.1 eV, or by 0.3 for an early metal's d and 0.7 for a metal's p."}, "notes": ["Our DFT code projects the states on free atoms' orbitals, made orthogonal by Löwdin's method, and our own script averages over energy, so counts and shares are approximate.", "A shell's centre is the mean energy of the middle 80% of its filled states, over all its element's atoms, and its marks are the means around their 10% and 90% points. Its count includes its share of the bonds, so a formally empty shell has one too.", "Energies are from the Fermi level, and states are counted down to −12 eV, or −17 for B 2p. A shell may have gaps between its marks, so its centre is a mean and needn't be a level. Weight in a distant band can pull a mark far out, and the centre too.", "Densities of states are of both spins, and are converged to about 5%, except beside narrow peaks and in dips. Those at the Fermi level are averaged over about 0.1 eV, so beside a steep edge they take in its tail.", "The rest of the states lies in shells that aren't named, such as most elements' outer s, or in no orbital, as between the atoms. Most metals' empty p shells aren't projected on, so their neighbours' counts and shares take in part of that weight."], "structure": {"cell": {"a": 4.942, "b": 8.535, "c": 9.442, "beta": 99.8}, "sites": [["Pd", "8f", 0.1171, 0.0823, 0.1226], ["Pd", "8f", 0.1278, 0.4122, 0.1221], ["Pd", "8f", 0.1285, 0.2469, 0.6224], ["B", "4e", 0, 0.5818, 0.25]], "relaxed_in": "r²SCAN", "starting_structure": "a calculated one from the Materials Project"}, "values": {"filled_shells": {"Pd 4d": {"electrons_per_atom": 9.3, "centre_eV": -2.49, "lower_mark_eV": -4.7, "upper_mark_eV": -0.5}, "B 2p": {"electrons_per_atom": 2.2, "centre_eV": -4.96, "lower_mark_eV": -5.8, "upper_mark_eV": -2.2}}, "states_at_the_fermi_level_per_eV_per_atom": 0.55, "mean_states_per_eV_per_atom_in_ranges_from_the_fermi_level": {"−1.5 to 0 eV": 1.61, "−0.3 to 0 eV": 1.34, "0 to 0.3 eV": 0.31, "0 to 1.5 eV": 0.29}, "shares_at_the_fermi_level_percent": {"Pd 4d": 87, "B 2p": 2, "the rest": 11}, "states_at_the_fermi_level_per_eV_per_atom_of_its_element": {"Pd 4d": 0.55, "B 2p": 0.076}}, "ground_state": {"method": "r²SCAN", "program": "our DFT code", "energy_above_hull_meV_per_atom": 0, "magnetic_order": "none"}, "notes_on_the_results": {"notes": ["Within 1.5 eV of the Fermi level the density of states, per eV and atom and averaged over about 0.1 eV, is highest (2.21) at −0.40 eV. Within 1.5 eV of the Fermi level it is lowest (0.28) at +0.30 eV."]}, "run_times": {"this_property": ["Our DFT code, r²SCAN single point with density of states (14 atoms, 324 k-points, 1,792-point k-mesh for the density of states): 58 s on 16 vCPUs (AMD EPYC)."]}}